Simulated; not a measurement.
{"formula": "Zn3(PO4)2·8H2O", "space_group": "C2/m", "property": "refractive index and optical absorption", "method": {"name": "r²SCAN+rVV10 by independent particles, moved to HSE06's gap, without excitons, local fields, phonons or spin–orbit coupling", "program": "dft", "known_error": "In our tests on 54 crystals with direct gaps over 1.2 eV, it missed the refractive index measured below the gap by 3% on average, while Abbe numbers were about a quarter too high, and absorption near the edge was often only half the measured."}, "notes": ["Local fields would lower the index and the absorption most for light polarised perpendicular to its layers. In our tests on four layered semiconductors, that index less the one within the layers was 0.2 to 0.6 too high, so a large birefringence may be half the real one, and a small one many times too small or of the wrong sign.", "The onsets share the error of HSE06's gap. In our tests on 19 crystals other than halides to which it gave over 6 eV, HSE06 missed the measured gap, mostly an edge of absorption, by 0.65 eV on average, and was usually too narrow.", "The remaining notes are on the crystal's structure and ground state.", "The gap in r²SCAN+rVV10 is typically 20 to 30% too narrow, by our tests."], "values": {"refractive_index_at_long_wavelengths": 1.61, "electronic_permittivity": 2.58, "refractive_index_at_589_nm": 1.62, "refractive_index_at_589_nm_by_polarisation": {"at 17° from a": 1.6, "along b": 1.61, "at 32° from c": 1.63}, "birefringence_at_long_wavelengths": 0.031, "birefringence_at_589_nm": 0.031, "abbe_number": 81, "onset_of_direct_absorption_at_1_per_μm_eV": 7.3, "onset_above_band_gap_eV": 1.11, "onset_of_direct_absorption_at_10_per_μm_eV": 8.28, "direct_absorption_at_589_nm_per_μm": 0, "efficiency_of_an_ideal_solar_cell_0.5_μm_thick_by_direct_absorption_percent": 0.0}, "structure": {"cell": {"a": 9.947, "b": 12.983, "c": 4.646, "beta": 104.99}, "sites": [["Zn", "2a", 0, 0, 0], ["Zn", "4g", 0, 0.3865, 0], ["H", "8j", 0.0357, 0.2159, 0.2802], ["H", "8j", 0.1259, 0.0836, 0.6374], ["H", "8j", 0.129, 0.301, 0.484], ["H", "8j", 0.1901, 0.13, 0.9565], ["P", "4i", 0.3129, 0, 0.384], ["O", "4i", 0.1548, 0, 0.3781], ["O", "4i", 0.394, 0, 0.7144], ["O", "8j", 0.1028, 0.2713, 0.2823], ["O", "8j", 0.1005, 0.1185, 0.806], ["O", "8j", 0.1577, 0.4005, 0.7704]], "relaxed_in": "r²SCAN+rVV10", "starting_structure": "a guess, made by putting other elements into another crystal's structure, and relaxing or resizing it with learned potentials"}, "ground_state": {"method": "r²SCAN+rVV10", "program": "dft", "energy_above_hull_meV_per_atom": 0, "magnetic_order": "none"}, "notes_on_the_results": {"notes": ["Every transition is moved up by 1.37 eV, which makes the least direct gap 6.34 eV, as in HSE06. The band gap in HSE06 is 6.19 eV, and without phonons nothing is absorbed between the two.", "The transition across r²SCAN+rVV10's least direct gap, at Γ, is forbidden or nearly so: its Kane energy 2|p|²/m is under 0.01 eV. The first transition at that point whose mean Kane energy is 1 eV or more lies 1.23 eV higher.", "Direct absorption that is under 1 per μm, but can still matter in a thick piece, begins at the least direct gap of 6.34 eV.", "Some polarisation reaches 1 per μm at 7.16 eV, and at 7.63 eV all of them do, a spread of 0.46 eV. The first polarisation lies at 13° from c and the last along b, 90° apart.", "Up to 13 eV, the mean ε₂, smoothed by 0.1 eV, has a peak of 2.8 at 11.3 eV."]}, "run_times": {"this_property": ["HSE06 single point with band energies (37 atoms, 24 k-points, bands at 3 k-points): 10 s on 16 vCPUs (AMD EPYC).", "r²SCAN+rVV10 single point with independent-particle optics (37 atoms, 75 k-points, 158 bands, k·p interpolation between the k-points): 44 s on 16 vCPUs (Intel Xeon).", "r²SCAN+rVV10 single point with independent-particle optics (37 atoms, 75 k-points, 1 k-point for the optics, 56 empty bands): 15 s on 16 vCPUs (AMD EPYC).", "Together these used 18 vCPU-minutes."]}}